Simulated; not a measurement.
{"formula": "AcIrZn", "space_group": "P6_3/mmc", "property": "optical response and colour of a metal", "method": {"name": "r²SCAN", "program": "dft", "known_error": "In our tests on 21 metals, its reflectance near 633 nm missed the measured one by 4 percentage points in the median, but by 19 to 28 in copper, TiN and AuAl₂, and in an earlier test by 38 in VN."}, "notes": ["The spectrum is that of independent particles, without local fields or spin–orbit coupling. The free electrons' damping isn't calculated, but taken as 0.1 eV. The transitions between bands are smeared by 0.1 eV, and their lifetimes, which would smooth peaks and dips, are left out.", "A reflectance is a flat surface's at normal incidence, and the colour is that of its mirror reflection in daylight. They and ε are means over polarisations. The film is free-standing and has that mean ε, and the sunlight is AM1.5G. The sphere is far smaller than the wavelength, and a value for a range is a mean over photon energy. The dip is the lowest clear local minimum from 390 to 750 nm, and its place is only rough.", "The lowest plasmon is taken as the first energy at which ε₁ rises through zero with an ε₂ under 2, or under 5 if that zero is sharp. The strongest peak of energy loss can lie far higher. Over 8 eV ε₁ often grazes zero, so the plasmon can be many eV wide, and another zero could have counted. Its energy hasn't been tested against measurement."], "caution": "The crystal's structure or ground state is in some doubt; see the notes after the results.", "values": {"unscreened_plasma_energy_of_free_electrons_eV": 4.15, "least_unscreened_plasma_energy_over_polarisations_eV": 4.09, "polarisation_of_plasmon_and_onset": "none, as they are those of the mean ε", "lowest_plasmon_eV": 9.59, "interband_onset_eV": null, "reflectance_percent": {"450 nm": 53, "550 nm": 59, "633 nm": 57, "650 nm": 57}, "permittivity_at_633_nm": {"ε1": 2.2, "ε2": 27}, "dip_in_reflectance": {"wavelength_nm": 440, "reflectance_percent": 52}, "interband_ε2": {"0.5 eV": 37, "0.75 eV": 30, "1 eV": 33, "1.25 eV": 26, "1.5 eV": 20, "2 eV": 27, "3 eV": 15, "5 eV": 3.4}, "colour_CIELAB": {"L*": 81, "a*": -4, "b*": 4, "C*": 6}, "sunlight_absorbed_by_an_opaque_piece_percent": 42, "daylight_through_a_10_nm_film_percent": 17, "width_of_hyperbolic_range_eV": 0.0, "absorption_of_a_small_sphere_in_water_um2_per_um3": {"400 to 700 nm": 14, "700 to 1350 nm": 5.5}, "mean_interband_ε2_from_800_to_2500_nm": 29}, "structure": {"cell": {"a": 4.392, "c": 8.446}, "sites": [["Ac", "2a", 0, 0, 0], ["Ir", "2c", "1/3", "2/3", 0.25], ["Zn", "2d", "1/3", "2/3", 0.75]], "relaxed_in": "r²SCAN", "starting_structure": "a calculated one from the Alexandria database"}, "ground_state": {"method": "r²SCAN", "program": "dft", "energy_above_hull_meV_per_atom": 0, "magnetic_order": "none"}, "notes_on_the_results": {"notes": ["The DFT code found the electrons' ground state again for the spectrum, with its own PAW datasets, at the structure that an earlier build had relaxed. The spectrum's ε₁ includes, at each photon energy, the part from the empty bands above those that are summed, and from the atoms' cores where their datasets allow that.", "The free electrons' plasma energy is 4.15 eV (4.1 across c and 4.3 along c). The mean ε₁ first rises through zero at 0.88 eV, but with an ε₂ of 33 that is too damped to count as a plasmon. The lowest zero that is sharp, or has little loss, is the plasmon at 9.59 eV. By axis, the lowest plasmons are: none under 8 eV (a zero at 0.86 eV is too damped) across c and 5.10 eV (a zero at 0.94 eV is too damped) along c.", "Up to 8 eV, the mean ε₂ of the transitions between bands has local peaks of 27 at 2.0 eV and 6.2 at 6.9 eV. It is already over 1 at 0.3 eV, the lowest energy that is looked at, so no onset is given. A clear window, in which it stays under 1 just above the plasmon, is looked for only where the plasmon lies under 5 eV.", "At 633 nm, by axis, ε is 3.4 + 29i across c and −0.23 + 23i along c.", "The absorption of a small sphere of it in water has no strong, clear peak between 0.5 and 5 eV, but rises to 135 μm² per μm³ by 5 eV. The sphere's plasmon needs ε₁ near −3.5 and a small ε₂.", "From 5.11 eV to 5.78 eV, ε₁ is negative for one polarisation and positive for another, and that is the widest of several such stretches. But to count as hyperbolic it has to be larger in size than ε₂ in both, and no such range is 0.05 eV wide. Within that stretch it comes nearest at 5.56 eV, where ε is −0.88 + 2.6i across c and 1.2 + 3.3i along c.", "The remaining notes are on the crystal's structure and ground state.", "Learned potentials relaxed some other structures of this formula and put them higher, and DFT didn't calculate them, so one may still be lower."]}, "run_times": {"this_property": ["r²SCAN single point with independent-particle optics (6 atoms, 500 k-points, 76 empty bands, k·p interpolation between the k-points): 17 s on 16 vCPUs (Intel Xeon)."]}}